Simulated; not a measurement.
{"what": "the Hf 4f and O 1s XPS lines at a defect", "defect": "a vacancy of O", "place": "2.7 Å into the amorphous HfO₂ from interface 1, amorphous HfO₂ under amorphous SiO₂", "stack": "amorphous HfO₂ on amorphous SiO₂", "series": ["XPS lines: the vacancy at site 80 in a stack of amorphous HfO₂ on amorphous SiO₂, and in stacks of the same bonding, by the share of Zr among Hf and Zr"], "model": "The clean cell has 225 atoms and is 11.0 × 11.0 Å in the plane. It repeats 12 Å of amorphous HfO₂ and 12 Å of amorphous SiO₂, with no vacuum. The periodic stack has 12 Å of amorphous HfO₂ and 12 Å of amorphous SiO₂, with two abrupt interfaces and no hydrogen. Both glasses were melted and quenched together, with walls to keep their cations from mixing, on the learned potential NEP89, and then annealed on the learned potential PET-MAD, while a restraint kept the layers from polarising along the normal. This one was chosen from 12 that r²SCAN relaxed, by their energies, gaps, built-in fields and odd coordinations. r²SCAN aged it by keeping whichever of 441 local disturbances lowered it, and relaxed its atoms and its period at a fixed area. It is one model of many possible local structures.", "method": "XPS binding energies by ΔSCF in VASP 6.6.1, with plane waves to 420 eV and PAW potentials, in the screened hybrid HSE06, the meta-GGA r²SCAN and the GGA PBEsol, each self-consistent. A binding energy is the total energy with one core electron taken from one atom, less the ground state's, with the atoms held. The valence electrons relax about the hole. The hole is spherical and has no spin, and the other core electrons are frozen, so there are no multiplets, spin–orbit splittings, satellites or widths. The structures were relaxed beforehand in our DFT code's HSE06. The runs have the one k-point (¼, ¼, ¼). The electron leaves the cell, and the hole's periodic images are removed by this study's own solution of Komsa and Pasquarello's model, with the layers' calculated optical permittivities. That leaves a lone hole at its nearest interface, with the thick layer on each side going on for ever, and with any layer of under 8.5 Å between them as it is. No layer has free carriers. The defect has the lowest form that a search found near its site, from starts that were built by rule or proposed by learned potentials. It's named as it was built, and its bonds show what it became. Only a few of the added and near atoms have a hole. Most near ones were picked for a bond to an added atom or for the largest change of their potential in our DFT code, so they aren't typical. Each charge has the spin that a search for lower electronic states found in our DFT code, and keeps it with the hole. Of the charges that stayed at the defect, those given are up to three that HSE06 has lowest as the Fermi level crosses the gap of amorphous HfO₂, with the one at its top, and the neutral one of a bare O vacancy. None under −4 was tried, and those over +4 only for some impurities and added protons. The defect's own images are removed by that model too, with static permittivities, and its cell is lined up with the clean stack at the far atoms. The PAW files are Hf_sv_GW, O and Si_GW. VASP's warning from BRMIX comes once, as a charged cell's run starts from neutral atoms' densities, and is harmless there. Where mixing didn't settle, a run went on by direct minimisation, and any error from FEXCP is that first try's.", "known_errors": "Against measurements, this study's HSE06 values (r²SCAN's at metals) were off on average by 0.32 eV (28.4%) in 55 shifts of atoms at interfaces or defects (with the right sign in 50 of the 51 of 0.3 eV or more), 0.33 eV (12.1%) in 16 shifts between layers (with the right sign in 16 of the 16 of 0.3 eV or more) and 0.42 eV (42% of a typical shift of 1 eV) in 38 lines counted from another element's or from a metal's Fermi level. Our marks are 25% with nine right signs in ten for each of the first two groups, and 0.5 eV for the third. By those, the first misses. Without GeO₂'s values, whose miss led us to change Ge's PAW file, the first group was 0.29 eV (26.6%) off, and the first misses. 49 more measured values have no calculated one. A measured peak's assignment to a bonding is itself often inferred, and some were measured on another shell, as Ga's and Ge's 3d. Of the shifts in the first two groups, O's 12 were 0.50 eV (32.1%) off. As a test of the frozen core, HSE06's shifts between gas molecules were set against all-electron ΔSCF in PySCF: Hf 4f was, on average over 3 shifts, 0.29 eV (21%) too large; O 1s was, on average over 15 shifts, 0.02 eV (1%) off. In r²SCAN, a cell of twice the area moved six shifts in three clean stacks by up to 0.04 eV (4% of a shift of 1 eV), and a 4 × 4 mesh of k-points by up to 0.01. A shift between two layers includes this model's interface dipole. Its error can only be judged from the band offsets, which have the functional's own error too. In our DFT code's HSE06 its barrier for holes from amorphous HfO₂ into amorphous SiO₂, as a mean over its interfaces, is 0.37 eV (36%) under the median of 2 laboratories' measurements. Over this study's defects the size checks average 0.02, 0.03 and 0.07 eV at charges 0, ±1 and ±2 (about 9, 3 and 6% of the initial-state changes), though far-reaching forms have none. At ±3 and ±4, where few have one, the correction for the defect's images averages 0.4 eV (25%). No higher charge has one, so those are the least sure. ", "notes": ["With the defect in charge +2, 8 bonds beyond the defect's own atoms have formed or broken, so the changes include a rearrangement of the stack.", "With the defect in charge +1, 5 bonds beyond the defect's own atoms have formed or broken, so the changes include a rearrangement of the stack.", "In HSE06, r²SCAN and PBEsol the hole on Hf24 in charge +1 moves the unpaired electrons among the defect's atoms, which is counted in its screening, though sudden photoemission need not do that.", "An unpaired electron splits the lines of the atoms that it lies on, and the values are of the mean."], "conventions": "A shift is positive where the binding energy is higher, and counts from a layer's mean line in the clean stack: Hf 4f and O 1s from that of the amorphous HfO₂. A mean line is that of the layer's regular inner atoms, with their mean initial state and the mean screening of up to three of them. A shift's initial-state part is that of the core's Kohn–Sham level in the ground state, and its final-state part is the rest, which comes from how the hole is screened. Each binding energy is calculated as a difference from the same line in a gas, and put on an absolute scale by the measured O 1s at 539.9 eV in H₂O (as given in Huang, J. Chem. Theory Comput., 20, 7990, 2024). A shift uses no measured value. The valence edge of amorphous HfO₂ is its bulk's, at the layer's middle in the clean stack, in each functional's own bands, and a crystal's includes spin–orbit coupling. Its distance from this cell's last filled level is our DFT code's, with r²SCAN's for PBEsol. A measurement from the Fermi level is higher by that level's height over the edge. An IAO charge is an atom's charge in our DFT code's intrinsic atomic orbitals, in HSE06, without the hole. Atoms keep their numbers in the clean stack. A depth counts from the plane that divides two layers, which an interface's own atoms can lie on either side of. Interface 1 is amorphous HfO₂ under amorphous SiO₂. Interface 2 is amorphous HfO₂ over amorphous SiO₂. Added atoms follow the last. A change is an atom's binding energy with the defect, less its own in the clean stack. Places in Å count from the defect's centre, with z across the layers. In the model of the images the defect is three Gaussian charges of either sign, at that centre and 4 Å above and below it, which add up to its own and are fitted to the far atoms' levels.", "mean_lines_of_the_clean_stack": [{"line": "Hf 4f", "layer": "amorphous HfO₂", "inner_atoms": 22, "of_which_a_hole_counts_in_the_mean": 3, "shift_eV": "the zero", "Hf 4f binding energy from the valence edge of amorphous HfO₂, less that of gaseous HfF₄ from the vacuum, eV": {"HSE06": -11.5, "r²SCAN": -10.71, "PBEsol": -10.43}, "standard_deviation_of_their_initial_state_shifts_in_PBEsol_eV": 0.26, "slope_of_the_layer's_initial_state_shifts_along_z_in_PBEsol_eV_per_nm": -0.24, "part of the line that is screening by the other layers, in the continuum model, eV": 0.05}, {"line": "O 1s", "layer": "amorphous HfO₂", "inner_atoms": 38, "of_which_a_hole_counts_in_the_mean": 3, "shift_eV": "the zero", "O 1s binding energy from the valence edge of amorphous HfO₂, eV": {"HSE06": 527.54, "r²SCAN": 528.27, "PBEsol": 528.68}, "standard_deviation_of_their_initial_state_shifts_in_PBEsol_eV": 0.28, "slope_of_the_layer's_initial_state_shifts_along_z_in_PBEsol_eV_per_nm": -0.24, "part of the line that is screening by the other layers, in the continuum model, eV": 0.06}, {"line": "O 1s", "layer": "amorphous SiO₂", "inner_atoms": 34, "of_which_a_hole_counts_in_the_mean": 3, "shift_eV": {"HSE06": 1.75, "r²SCAN": 1.81, "PBEsol": 1.71}, "O 1s binding energy from the valence edge of amorphous HfO₂, eV": {"HSE06": 529.28, "r²SCAN": 530.08, "PBEsol": 530.39}, "standard_deviation_of_their_initial_state_shifts_in_PBEsol_eV": 0.18, "slope_of_the_layer's_initial_state_shifts_along_z_in_PBEsol_eV_per_nm": -0.17, "part of the line that is screening by the other layers, in the continuum model, eV": -0.1}], "the_same_atoms_in_the_clean_stack": [{"atom": "Hf24", "place": "0.8 Å into the amorphous HfO₂ from interface 1", "bonds_angstrom": {"O72": 1.958, "O222": 2.018, "O162": 2.071, "O191": 2.108, "O80": 2.11, "O195": 2.292}, "iao_charge": 1.61, "Hf 4f shift, eV": {"HSE06": -0.02, "r²SCAN": -0.01, "PBEsol": -0.01}, "parts_of_PBEsol's_shift_eV": {"initial_state": -0.21, "final_state": 0.2}}, {"atom": "O79", "place": "3.5 Å into the amorphous HfO₂ from interface 1", "bonds_angstrom": {"Hf35": 2.01, "Hf3": 2.026, "Hf1": 2.177}, "bond_angles_degrees": [96, 124, 134], "iao_charge": -0.74, "O 1s shift, eV": {"HSE06": 0.03, "r²SCAN": 0.03, "PBEsol": 0.02}, "parts_of_PBEsol's_shift_eV": {"initial_state": -0.03, "final_state": 0.05}}, {"atom": "O191", "place": "1.0 Å into the amorphous HfO₂ from interface 1", "bonds_angstrom": {"Si153": 1.613, "Hf24": 2.108, "Hf6": 2.335}, "bond_angles_degrees": [99, 119, 136], "iao_charge": -0.87, "O 1s shift, eV": {"HSE06": 0.86, "r²SCAN": 0.88, "PBEsol": 0.8}, "parts_of_PBEsol's_shift_eV": {"initial_state": 0.17, "final_state": 0.63}}], "with_the_defect": [{"charge": "+2", "net_spin_moment_mu_B": 0, "Fermi levels at which our DFT code's HSE06 has it lowest of the charges that stayed at the defect, in eV over the valence edge of amorphous HfO₂ where that layer comes nearest, in a gap of 5.55 eV": [0.0, 4.06], "place": "2.7 Å into the amorphous HfO₂ from interface 1", "new_bonds_angstrom": {"Hf1–O77": 2.32, "Hf1–O161": 2.28, "Hf3–O97": 2.7, "Hf6–O79": 2.16, "Hf22–O216": 2.67, "Hf23–O58": 2.49}, "broken_bonds_angstrom": {"Hf1–O43": 3.25, "Hf1–O79": 3.95, "Hf6–O77": 3.47, "Hf10–O195": 3.07, "Hf31–O89": 2.85}, "atoms_with_a_hole": [{"atom": "Hf24", "which": "2.4 Å from the defect's centre", "place": "0.6 Å into the amorphous HfO₂ from interface 1", "bonds_angstrom": {"O72": 1.903, "O195": 2.002, "O222": 2.009, "O162": 2.097, "O191": 2.144}, "iao_charge": 1.62, "Hf 4f shift, eV": {"HSE06": 0.78, "r²SCAN": 0.76, "PBEsol": 0.74}, "parts_of_PBEsol's_shift_eV": {"initial_state": 0.48, "final_state": 0.26}, "change_eV": {"HSE06": 0.8, "r²SCAN": 0.77, "PBEsol": 0.75}, "parts_of_PBEsol's_change_eV": {"initial_state": 0.69, "final_state": 0.06}}, {"atom": "O79", "which": "1.8 Å from the defect's centre", "place": "3.4 Å into the amorphous HfO₂ from interface 1", "bonds_angstrom": {"Hf3": 2.04, "Hf35": 2.135, "Hf6": 2.158}, "bond_angles_degrees": [95, 116, 125], "iao_charge": -0.77, "O 1s shift, eV": {"HSE06": 0.95, "r²SCAN": 0.93, "PBEsol": 0.86}, "parts_of_PBEsol's_shift_eV": {"initial_state": 0.92, "final_state": -0.06}, "change_eV": {"HSE06": 0.92, "r²SCAN": 0.91, "PBEsol": 0.83}, "parts_of_PBEsol's_change_eV": {"initial_state": 0.95, "final_state": -0.12}}, {"atom": "O191", "which": "2.3 Å from the defect's centre", "place": "1.2 Å into the amorphous HfO₂ from interface 1", "bonds_angstrom": {"Si153": 1.652, "Hf24": 2.144, "Hf6": 2.319}, "bond_angles_degrees": [117, 119, 124], "iao_charge": -0.88, "O 1s shift, eV": {"HSE06": 2.17, "r²SCAN": 2.15, "PBEsol": 1.99}, "parts_of_PBEsol's_shift_eV": {"initial_state": 1.45, "final_state": 0.54}, "change_eV": {"HSE06": 1.31, "r²SCAN": 1.26, "PBEsol": 1.18}, "parts_of_PBEsol's_change_eV": {"initial_state": 1.28, "final_state": -0.1}}], "near_atoms_angstrom": {"O79": [-1.52, -0.75, -0.68], "Hf6": [0.26, -1.98, -0.75], "O107": [1.34, -0.56, -1.67], "O191": [0.69, -1.54, 1.49], "O195": [2.11, 0.85, 0.5], "Hf24": [0.99, 0.48, 2.12], "Hf3": [-1.63, 1.17, -1.34], "O109": [0.03, 2.41, -1.57], "O114": [-1.87, 2.21, 0.58], "O162": [-0.99, 0.36, 2.79], "O222": [0.58, 2.41, 1.72], "O120": [-0.83, 0.38, -3.06], "Hf20": [1.66, 2.76, -0.22], "Hf38": [1.13, 0.98, -3.21], "Hf33": [3.33, -0.19, -1.2], "O106": [2.52, 1.71, -1.87], "O171": [-0.85, -2.76, -2.24]}, "PBEsol's initial-state changes of the near atoms' lines, with no hole, eV": {"O79 1s": 0.95, "Hf6 4f": 0.3, "O107 1s": 0.7, "O191 1s": 1.28, "O195 1s": 0.48, "Hf24 4f": 0.69, "Hf3 4f": 0.55, "O109 1s": 0.64, "O114 1s": 0.28, "O162 1s": 0.66, "O222 1s": 0.59, "O120 1s": 0.06, "Hf20 4f": 0.47, "Hf38 4f": 0.3, "Hf33 4f": 0.19, "O106 1s": 0.14, "O171 1s": 0.56}}, {"charge": "+1", "net_spin_moment_mu_B": 1, "hirshfeld_spins_in_dft's_HSE06": {"Hf3": 0.26, "Hf24": 0.27}, "Fermi levels at which our DFT code's HSE06 has it lowest of the charges that stayed at the defect, in eV over the valence edge of amorphous HfO₂ where that layer comes nearest, in a gap of 5.55 eV": [4.08, 4.37], "place": "2.7 Å into the amorphous HfO₂ from interface 1", "new_bonds_angstrom": {"Hf1–O77": 2.39, "Hf1–O161": 2.33, "Hf6–O79": 2.11, "Hf23–O58": 2.52}, "broken_bonds_angstrom": {"Hf1–O43": 3.17, "Hf1–O79": 3.77, "Hf6–O77": 3.47}, "atoms_with_a_hole": [{"atom": "Hf24", "which": "2.2 Å from the defect's centre", "place": "0.8 Å into the amorphous HfO₂ from interface 1", "bonds_angstrom": {"O72": 1.937, "O222": 1.997, "O162": 2.1, "O195": 2.116, "O191": 2.154}, "iao_charge": 1.48, "Hf 4f shift, eV": {"HSE06": -0.23, "r²SCAN": -0.19, "PBEsol": -0.06}, "parts_of_PBEsol's_shift_eV": {"initial_state": 0.21, "final_state": -0.27}, "change_eV": {"HSE06": -0.21, "r²SCAN": -0.18, "PBEsol": -0.05}, "parts_of_PBEsol's_change_eV": {"initial_state": 0.42, "final_state": -0.47}}, {"atom": "O79", "which": "2.0 Å from the defect's centre", "place": "3.4 Å into the amorphous HfO₂ from interface 1", "bonds_angstrom": {"Hf3": 2.021, "Hf35": 2.073, "Hf6": 2.111}, "bond_angles_degrees": [99, 115, 123], "iao_charge": -0.73, "O 1s shift, eV": {"HSE06": 0.6, "r²SCAN": 0.6, "PBEsol": 0.58}, "parts_of_PBEsol's_shift_eV": {"initial_state": 0.65, "final_state": -0.07}, "change_eV": {"HSE06": 0.57, "r²SCAN": 0.57, "PBEsol": 0.56}, "parts_of_PBEsol's_change_eV": {"initial_state": 0.68, "final_state": -0.12}}, {"atom": "O191", "which": "2.3 Å from the defect's centre", "place": "1.2 Å into the amorphous HfO₂ from interface 1", "bonds_angstrom": {"Si153": 1.643, "Hf24": 2.154, "Hf6": 2.28}, "bond_angles_degrees": [112, 120, 128], "iao_charge": -0.87, "O 1s shift, eV": {"HSE06": 1.72, "r²SCAN": 1.72, "PBEsol": 1.59}, "parts_of_PBEsol's_shift_eV": {"initial_state": 1.15, "final_state": 0.44}, "change_eV": {"HSE06": 0.86, "r²SCAN": 0.83, "PBEsol": 0.79}, "parts_of_PBEsol's_change_eV": {"initial_state": 0.98, "final_state": -0.19}}], "near_atoms_angstrom": {"O79": [-1.59, -0.92, -0.68], "Hf6": [0.25, -1.96, -0.72], "Hf3": [-1.46, 1.06, -1.08], "Hf24": [0.95, 0.48, 1.93], "O107": [1.39, -0.55, -1.64], "O191": [0.7, -1.61, 1.48], "O195": [2.5, 1.04, 0.61], "O109": [0.05, 2.45, -1.58], "O162": [-0.97, 0.46, 2.78], "O222": [0.65, 2.44, 1.65], "O114": [-1.91, 2.28, 0.74], "O120": [-0.85, 0.43, -2.95], "Hf20": [1.68, 2.79, -0.25], "Hf38": [1.12, 0.99, -3.18], "O106": [2.53, 1.71, -1.88], "Hf33": [3.39, -0.19, -1.2], "O171": [-0.81, -2.74, -2.29]}, "PBEsol's initial-state changes of the near atoms' lines, with no hole, eV": {"O79 1s": 0.68, "Hf6 4f": 0.04, "Hf3 4f": 0.21, "Hf24 4f": 0.42, "O107 1s": 0.57, "O191 1s": 0.98, "O195 1s": 0.27, "O109 1s": 0.39, "O162 1s": 0.34, "O222 1s": 0.35, "O114 1s": 0.16, "O120 1s": -0.04, "Hf20 4f": 0.18, "Hf38 4f": 0.2, "O106 1s": 0.02, "Hf33 4f": 0.05, "O171 1s": 0.24}}, {"charge": "0", "net_spin_moment_mu_B": 0, "Fermi levels at which our DFT code's HSE06 has it lowest of the charges that stayed at the defect, in eV over the valence edge of amorphous HfO₂ where that layer comes nearest, in a gap of 5.55 eV": [4.39, 5.55], "place": "2.7 Å into the amorphous HfO₂ from interface 1", "new_bonds_angstrom": {"Hf6–O79": 2.21}, "broken_bonds_angstrom": {"Hf1–O79": 3.13}, "atoms_with_a_hole": [{"atom": "Hf24", "which": "2.1 Å from the defect's centre", "place": "0.9 Å into the amorphous HfO₂ from interface 1", "bonds_angstrom": {"O72": 1.957, "O222": 2.007, "O162": 2.069, "O191": 2.129, "O195": 2.306, "Hf3": 3.632}, "iao_charge": 1.38, "Hf 4f shift, eV": {"HSE06": -0.85, "r²SCAN": -0.79, "PBEsol": -0.63}, "parts_of_PBEsol's_shift_eV": {"initial_state": -0.34, "final_state": -0.29}, "change_eV": {"HSE06": -0.83, "r²SCAN": -0.78, "PBEsol": -0.62}, "parts_of_PBEsol's_change_eV": {"initial_state": -0.14, "final_state": -0.48}}, {"atom": "O79", "which": "2.0 Å from the defect's centre", "place": "3.5 Å into the amorphous HfO₂ from interface 1", "bonds_angstrom": {"Hf3": 2.015, "Hf35": 2.049, "Hf6": 2.209}, "bond_angles_degrees": [102, 108, 121], "iao_charge": -0.73, "O 1s shift, eV": {"HSE06": 0.13, "r²SCAN": 0.15, "PBEsol": 0.18}, "parts_of_PBEsol's_shift_eV": {"initial_state": 0.29, "final_state": -0.11}, "change_eV": {"HSE06": 0.1, "r²SCAN": 0.12, "PBEsol": 0.15}, "parts_of_PBEsol's_change_eV": {"initial_state": 0.33, "final_state": -0.18}}, {"atom": "O191", "which": "2.4 Å from the defect's centre", "place": "1.0 Å into the amorphous HfO₂ from interface 1", "bonds_angstrom": {"Si153": 1.622, "Hf24": 2.129, "Hf6": 2.317}, "bond_angles_degrees": [100, 119, 133], "iao_charge": -0.86, "O 1s shift, eV": {"HSE06": 0.79, "r²SCAN": 0.83, "PBEsol": 0.77}, "parts_of_PBEsol's_shift_eV": {"initial_state": 0.29, "final_state": 0.48}, "change_eV": {"HSE06": -0.07, "r²SCAN": -0.06, "PBEsol": -0.03}, "parts_of_PBEsol's_change_eV": {"initial_state": 0.12, "final_state": -0.15}}], "near_atoms_angstrom": {"Hf3": [-1.3, 1.0, -0.97], "O79": [-1.52, -1.0, -0.76], "Hf6": [0.5, -1.87, -0.62], "Hf24": [0.88, 0.42, 1.87], "O191": [0.42, -1.65, 1.69], "O107": [1.48, -0.66, -1.96], "O195": [2.7, 0.96, 0.56], "O109": [0.1, 2.46, -1.59], "O222": [0.74, 2.41, 1.64], "O162": [-0.94, 0.6, 2.83], "O114": [-1.86, 2.33, 0.81], "O120": [-0.84, 0.44, -2.94], "Hf20": [1.75, 2.7, -0.23], "O77": [2.69, -1.78, 0.14], "Hf38": [1.16, 0.97, -3.2], "O106": [2.58, 1.62, -1.9], "O171": [-0.52, -2.64, -2.38]}, "PBEsol's initial-state changes of the near atoms' lines, with no hole, eV": {"Hf3 4f": -0.14, "O79 1s": 0.33, "Hf6 4f": -0.15, "Hf24 4f": -0.14, "O191 1s": 0.12, "O107 1s": 0.14, "O195 1s": -0.09, "O109 1s": 0.14, "O222 1s": 0.0, "O162 1s": 0.01, "O114 1s": -0.07, "O120 1s": -0.11, "Hf20 4f": -0.14, "O77 1s": -0.17, "Hf38 4f": -0.09, "O106 1s": -0.04, "O171 1s": -0.22}}], "agreement_of_the_functionals_on_the_changes": {"margin": 0.1, "all methods": {"on_each_atom's_sign": {"agree": 6, "disagree": 0, "too_close_to_tell": 3}, "on_each_pair's_order": {"agree": 32, "disagree": 0, "too_close_to_tell": 4}}, "r²SCAN against HSE06": {"on_each_atom's_sign": {"agree": 7, "disagree": 0, "too_close_to_tell": 2}, "on_each_pair's_order": {"agree": 34, "disagree": 0, "too_close_to_tell": 2}, "mean_difference": -0.00111, "mean_absolute_difference_as_percent_of_the_mean_size": 4.1, "mean_absolute_difference_in_changes_between_atoms_as_percent_of_their_mean_size": 4.8}, "PBEsol against HSE06": {"on_each_atom's_sign": {"agree": 6, "disagree": 0, "too_close_to_tell": 3}, "on_each_pair's_order": {"agree": 32, "disagree": 0, "too_close_to_tell": 4}, "mean_difference": 0.0122, "mean_absolute_difference_as_percent_of_the_mean_size": 14.3, "mean_absolute_difference_in_changes_between_atoms_as_percent_of_their_mean_size": 16.8}}, "median minutes for one hole on 32 CPUs, with each functional starting from the last one's orbitals": {"PBEsol": 5.5, "r²SCAN": 5.4, "HSE06": 35.3}, "run_times": ["single points of the ground state in VASP, in PBEsol, then r²SCAN, then HSE06, 4 runs (224 to 225 atoms): 2,423 to 4,598 s each on 32 vCPUs (AMD EPYC, Intel Xeon).", "single points with a core hole in VASP, in PBEsol, then r²SCAN, then HSE06, 21 runs (224 to 225 atoms): 1,533 to 5,924 s each on 32 vCPUs (AMD EPYC, Intel Xeon).", "single points with a core hole in VASP, in PBEsol, then r²SCAN (224 atoms): 1,223 s on 32 vCPUs (AMD EPYC)."]}